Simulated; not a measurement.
{"formula": "C34H22N2S6", "space_group": "P-1", "property": "orbital make-up of the electronic states", "method": {"name": "r²SCAN+rVV10, with Löwdin's projections of the states", "program": "our DFT code", "known_error": "In our tests on 61 crystals, our DFT code and VASP agreed within 0.05 eV on a centre and 1 point on a share nine times in ten, but another choice of orbitals often changes a share by 10 to 60% of itself, and typically moves a centre by 0.1 eV, or by 0.3 for an early metal's d and 0.7 for a metal's p."}, "notes": ["Our DFT code projects the states on free atoms' orbitals, made orthogonal by Löwdin's method, and our own script averages over energy, so counts and shares are approximate.", "A shell's centre is the mean energy of the middle 80% of its filled states, over all its element's atoms, and its marks are the means around their 10% and 90% points. Its count includes its share of the bonds, so a formally empty shell has one too.", "Energies are from the valence-band top, and states are counted down to −12 eV. A shell may have gaps between its marks, so its centre is a mean and needn't be a level. Weight in a distant band can pull a mark far out, and the centre too.", "The shares of the highest filled and the lowest empty state are means over any states that are degenerate with them. Those within 0.3 eV can differ, since a flatter band nearby can outweigh that state.", "The rest of the states lies in shells that aren't named, such as most elements' outer s, or in no orbital, as between the atoms."], "caution": "Some of these results are doubtful; see the notes after them.", "values": {"filled_shells": {"C 2p": {"electrons_per_atom": 2.7, "centre_eV": -5.35, "lower_mark_eV": -9.9, "upper_mark_eV": -1.7}, "H 1s": {"electrons_per_atom": 0.7, "centre_eV": -5.86, "lower_mark_eV": -9.8, "upper_mark_eV": -3.6}, "N 2p": {"electrons_per_atom": 2.9, "centre_eV": -6.74, "lower_mark_eV": -11.2, "upper_mark_eV": -1.6}, "S 3p": {"electrons_per_atom": 4.0, "centre_eV": -2.91, "lower_mark_eV": -6.7, "upper_mark_eV": -0.8}}, "shares_within_0.3_eV_of_the_valence_band_top_percent": {"C 2p": 94, "S 3p": 5, "the rest": 1}, "shares_within_0.3_eV_of_the_conduction_band_bottom_percent": {"S 3p": 54, "C 2p": 43, "N 2p": 1, "the rest": 2}, "shares_of_the_highest_filled_state_percent": {"C 2p": 92, "S 3p": 7, "N 2p": 1, "the rest": 1}, "shares_of_the_lowest_empty_state_percent": {"S 3p": 51, "C 2p": 46, "the rest": 2}}, "structure": {"cell": {"a": 7.054, "b": 9.353, "c": 11.448, "alpha": 67.94, "beta": 74.75, "gamma": 77.1}, "sites": [["C", "2i", 0.0393, 0.4874, 0.3314], ["C", "2i", 0.0393, 0.9938, 0.3736], ["C", "2i", 0.0517, 0.0811, 0.7847], ["C", "2i", 0.0635, 0.5178, 0.4412], ["C", "2i", 0.0784, 0.9877, 0.2474], ["C", "2i", 0.1143, 0.6509, 0.011], ["C", "2i", 0.1272, 0.0684, 0.5351], ["C", "2i", 0.167, 0.0614, 0.409], ["C", "2i", 0.2117, 0.1424, 0.6963], ["C", "2i", 0.2101, 0.5095, 0.1063], ["C", "2i", 0.2484, 0.0475, 0.1591], ["C", "2i", 0.2535, 0.1378, 0.5696], ["C", "2i", 0.3309, 0.5986, 0.2478], ["C", "2i", 0.3344, 0.1222, 0.3182], ["C", "2i", 0.3724, 0.1116, 0.1937], ["C", "2i", 0.4189, 0.1988, 0.4766], ["C", "2i", 0.4583, 0.1908, 0.3553], ["H", "2i", 0.0447, 0.3258, 0.9524], ["H", "2i", 0.0212, 0.086, 0.8813], ["H", "2i", 0.1354, 0.6297, 0.9206], ["H", "2i", 0.1411, 0.4066, 0.129], ["H", "2i", 0.1818, 0.754, 0.9912], ["H", "2i", 0.2803, 0.0407, 0.063], ["H", "2i", 0.3092, 0.1952, 0.7226], ["H", "2i", 0.368, 0.4839, 0.0695], ["H", "2i", 0.4121, 0.7645, 0.7143], ["H", "2i", 0.5017, 0.157, 0.1248], ["H", "2i", 0.5166, 0.2501, 0.5039], ["N", "2i", 0.1933, 0.5321, 0.2285], ["S", "2i", 0.1473, 0.5887, 0.6728], ["S", "2i", 0.2762, 0.6033, 0.4046], ["S", "2i", 0.4721, 0.3353, 0.8572]], "relaxed_in": "r²SCAN+rVV10", "starting_structure": "a measured one from the Crystallography Open Database"}, "ground_state": {"method": "r²SCAN+rVV10", "program": "our DFT code", "energy_above_hull_meV_per_atom": 147, "magnetic_order": "none"}, "notes_on_the_results": {"notes": ["What a shell has below the lowest energy that is counted, as in the 2s bands of N, O and F, is left out, so its count can be short. That limit may run through a band here, so the marks and centres of N 2p may depend on it.", "The remaining notes are on the crystal's structure and ground state.", "Its volume ends 5% smaller than in the measured structure from which it began. The calculation leaves out thermal and zero-point expansion.", "In our tests on crystals of molecules, so narrow a gap in r²SCAN+rVV10 was typically 25 to 40% narrower than HSE06's, which may itself be too narrow."]}, "run_times": {"this_property": ["Our DFT code, r²SCAN+rVV10 single point with density of states (64 atoms, 60 k-points, 378-point k-mesh for the density of states): 3.9 min on 16 vCPUs (AMD EPYC)."]}}